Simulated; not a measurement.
{"formula": "Cs2TlLuF6", "space_group": "Fm-3m", "property": "relaxed structure and formation energy", "method": {"name": "r²SCAN", "program": "our DFT code", "known_error": "On oxides and halides in our tests, it missed measured formation enthalpies by 0.07 eV per atom and volumes by 1% on average. Its competing phases and elements may have used any of our builds. Put on one zero, their energies agreed within 0.13 meV per atom in nine of ten, but about one magnetic run in fifty ended in another state."}, "notes": ["A learned potential took the relaxation's first steps, and DFT finished it. No distortion of lower symmetry was looked for, except any that an order of spins or orbitals brings, so the crystal may be unstable against one.", "The values with spin–orbit coupling rest on a further run, with no atom moved. All the others leave it out. In our tests on six compounds, our DFT code and VASP differed by 0.01 eV per atom on average in the coupling's effect on the formation energy.", "The hull is built from a list of measured and predicted phases of these elements, in the same method. Most of those were relaxed by a learned potential and then loosely by DFT, which in a few left the potential's cell as it was.", "Without spin–orbit coupling, which lowers free atoms of Tl, Pb, Bi and Po, the cohesive energy is too high.", "The formation energy is relative to bcc Cs, hcp Tl, hcp Lu (ferromagnetic in r²SCAN, unlike the real metal; the moments lower that metal by about 25 meV per Lu atom) and F₂ molecules.", "Our list of phases has no other structure of this formula, so none was compared.", "Without spin–orbit coupling, the gap in r²SCAN of a halide of Tl or Pb is typically about 10% too narrow.", "With spin–orbit coupling a gap in r²SCAN is usually too narrow, so it needn't be nearer the real one than the gap without."], "structure": {"cell": {"a": 9.57}, "sites": [["Cs", "8c", 0.25, 0.25, 0.25], ["Tl", "4a", 0, 0, 0], ["Lu", "4b", 0.5, 0.5, 0.5], ["F", "24e", 0.278, 0, 0]], "relaxed_in": "r²SCAN", "before_relaxation": {"source": "a guess, made by putting other elements into another crystal's structure, and relaxing or resizing it with learned potentials", "space_group": "Fm-3m", "cell": {"a": 9.543}, "sites": [["Cs", "8c", 0.25, 0.25, 0.25], ["Tl", "4a", 0, 0, 0], ["Lu", "4b", 0.5, 0.5, 0.5], ["F", "24e", 0.2777, 0, 0]]}}, "values": {"formation_energy_eV_per_atom": -3.332, "energy_above_hull_meV_per_atom": 8, "cohesive_energy_eV_per_atom": 4.64, "band_gap_eV": 5.22, "gap_is_direct": false, "least_direct_gap_eV": 5.51, "density_g_per_cm3": 5.75, "volume_Å3_per_atom": 21.91, "magnetic_order": "none", "formation_energy_with_spin_orbit_eV_per_atom": -3.312, "band_gap_with_spin_orbit_eV": 4.85, "least_direct_gap_with_spin_orbit_eV": 4.95, "dimensions_of_bonding": 3, "is_polar": false, "nearest_neighbours_Å": {"Lu–F": 2.13, "Tl–F": 2.66, "Cs–F": 3.39}, "neighbours": {"Cs": "12 F at 3.39 Å [CsF₁₂ cuboctahedron]", "Tl": "6 F at 2.66 Å [TlF₆ octahedron]", "Lu": "6 F at 2.13 Å [LuF₆ octahedron]", "F": "1 Lu at 2.13 Å, 1 Tl at 2.66 Å and 4 Cs at 3.39 Å"}, "lowest_mixture_of_other_formulas": [{"formula": "Cs2LuF5", "space_group": "C2/m", "share_of_atoms": 0.8, "formation_energy_eV_per_atom": -3.705, "structure_is_by_analogy": true}, {"formula": "TlF", "space_group": "Pbcm", "share_of_atoms": 0.2, "formation_energy_eV_per_atom": -1.882, "structure_is_from": "the Materials Project"}], "energy_above_that_mixture_meV_per_atom": 8}, "notes_on_the_results": {"notes": ["Through its 6 F, Tl shares corners with 6 Lu. Through its 6 F, Lu shares corners with 6 Tl. That count leaves out Cs.", "The relaxed crystal is itself among the listed phases, one built by analogy with a form of Cs₂TlYF₆.", "No moments survive from a start with parallel spins.", "The band gap is indirect, from L to a point near k = (0.47, 0, 0). The least direct gap lies at L. Here k is in the reciprocal axes of the conventional cell."]}, "run_times": {"relaxation_and_ground_state": ["The learned potential PET-MAD, first guess at the structure, which DFT may not use (10 atoms): 15 s on 4 vCPUs (AMD EPYC).", "Our DFT code, r²SCAN single point, 3 runs (10 atoms): from 5 s (3×3×3 k-mesh) to 11 s (4×4×4 k-mesh, spin-polarised) on 4 vCPUs (AMD EPYC), summing to 24 s.", "Our DFT code, r²SCAN relaxation (10 atoms, 4×4×4 k-mesh, 5 steps): 12 s on 4 vCPUs (AMD EPYC).", "Our DFT code, r²SCAN single point with band energies, 3 runs (10 atoms, 4×4×4 k-mesh): from 5 s (bands at 6 k-points) to 8 s (bands at 21 k-points) on 4 vCPUs (AMD EPYC), summing to 20 s.", "Our DFT code, r²SCAN+SOC single point with band energies (10 atoms, 3×3×3 k-mesh, bands at 10 k-points): 11 s on 4 vCPUs (AMD EPYC).", "Our DFT code, r²SCAN+SOC single point with band energies (10 atoms, 3×3×3 k-mesh, with a search for the band edges over many further k-points): 5 s on 16 vCPUs (AMD EPYC).", "Together these used 6.8 vCPU-minutes."]}}